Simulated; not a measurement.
{"material": "amorphous Hf₄₃Y₃₇La₁₅Al₅ oxide", "nominal_atomic_percent": {"Al": 1.84, "Hf": 15.84, "La": 5.52, "O": 63.17, "Y": 13.63}, "how_its_cells_were_made": "The learned potential PET-MAD-S 1.6 cooled 6 melts of about 101 atoms (starting temperature 4300 to 4500 K) at 95 to 290 K/ps, with its pressure corrected to DFT's, to 45% of their starting temperature, and then to 300 K in a few ps. VASP, in r²SCAN+rVV10 without spin, then relaxed each glass's atoms and volume at 0 K. Springs kept the hot anions from pairing. So fast a quench leaves more disorder than a real glass has, and the composition may really crystallise or unmix.", "cell": "Number 3 of 6. One cell's values scatter about the glass's.", "atoms_in_the_cell": {"Al": 2, "Hf": 16, "La": 6, "O": 65, "Y": 14}, "structure": {"method": "A learned potential's quench, last relaxed in r²SCAN+rVV10 by our DFT code.", "cubic_cell_side_angstrom": 11.273, "positions_angstrom": {"Al": [[4.42, 9.71, 3.91], [5.95, 3.71, 6.8]], "Hf": [[6.91, 0.94, 4.89], [5.27, 9.59, 9.58], [5.63, 4.53, 1.06], [10.21, 1.42, 5.12], [4.57, 6.51, 6.05], [10.39, 6.58, 9.01], [1.31, 8.07, 4.63], [3.17, 2.34, 1.28], [0.98, 2.0, 7.81], [1.41, 10.87, 2.39], [4.56, 0.52, 7.32], [7.85, 3.57, 3.49], [9.04, 3.81, 7.01], [2.88, 5.41, 2.73], [10.69, 0.65, 11.09], [5.13, 2.56, 9.92]], "La": [[7.77, 0.94, 8.57], [2.22, 8.19, 8.07], [10.2, 9.85, 7.5], [2.63, 11.2, 10.39], [11.13, 3.63, 2.26], [9.11, 9.75, 2.79]], "O": [[11.22, 6.76, 5.17], [9.97, 5.63, 7.29], [4.89, 8.84, 2.46], [4.96, 4.56, 10.28], [2.02, 4.1, 1.19], [1.99, 9.57, 0.97], [6.18, 2.95, 5.2], [7.16, 9.74, 8.76], [8.79, 0.05, 4.61], [0.2, 9.1, 3.25], [10.86, 3.13, 6.32], [3.44, 0.64, 2.28], [4.44, 4.56, 6.55], [3.35, 8.92, 9.85], [6.74, 5.1, 2.68], [1.39, 3.74, 8.49], [4.8, 8.5, 5.13], [2.65, 9.97, 4.0], [1.87, 4.42, 4.16], [5.41, 2.4, 7.84], [5.16, 7.27, 7.88], [4.11, 0.91, 5.41], [7.11, 2.37, 10.22], [10.87, 5.91, 2.14], [10.21, 2.41, 0.34], [4.5, 9.82, 7.62], [1.08, 9.35, 6.27], [5.89, 10.77, 3.88], [6.49, 11.27, 6.64], [9.68, 2.68, 3.75], [2.05, 6.78, 0.06], [4.11, 3.62, 2.63], [1.14, 6.21, 8.43], [7.18, 4.51, 7.77], [11.17, 0.53, 6.7], [2.55, 6.91, 6.04], [4.32, 5.79, 4.15], [2.17, 7.26, 2.92], [0.61, 0.8, 9.51], [7.27, 5.27, 0.04], [5.23, 2.41, 0.75], [8.21, 7.51, 3.28], [7.64, 10.32, 1.1], [9.64, 8.11, 0.77], [5.14, 0.46, 9.36], [8.86, 4.04, 1.78], [3.19, 2.25, 10.51], [9.36, 10.94, 9.86], [6.6, 6.81, 5.55], [8.4, 1.94, 6.28], [8.51, 4.61, 5.12], [4.53, 6.12, 1.47], [8.49, 7.09, 9.37], [4.75, 10.36, 0.13], [8.69, 8.69, 6.31], [7.05, 1.79, 3.0], [9.41, 2.8, 8.72], [1.35, 1.18, 0.96], [10.76, 10.77, 1.42], [0.55, 0.75, 3.99], [2.07, 2.44, 6.14], [6.03, 8.02, 10.65], [11.11, 8.47, 9.01], [2.57, 0.51, 7.85], [10.62, 5.26, 10.49]], "Y": [[0.53, 7.75, 1.31], [6.44, 6.19, 9.38], [8.27, 9.07, 10.64], [5.85, 0.16, 1.7], [8.83, 3.7, 10.66], [0.99, 5.02, 6.4], [1.63, 4.91, 10.32], [8.8, 6.24, 1.56], [5.94, 7.11, 3.38], [8.94, 6.76, 5.31], [1.96, 0.1, 5.6], [3.73, 3.14, 4.87], [3.8, 8.18, 0.68], [6.48, 8.92, 6.66]]}}, "density": {"method": "The volume that VASP's r²SCAN+rVV10 gave after the learned potential's quench.", "known_error": "It was 4% from the measured density (root mean square) in 45 oxide glasses and dense films.", "g_per_cm3": 6.99}, "thermal_conductivity": {"method": "Calculated by the harmonic theory of Allen and Feldman, in r²SCAN+rVV10 without spin, by our plane-wave PAW DFT code. That relaxed the cell's atoms again at its volume, to 0.003 eV/Å, and found its force constants by perturbation theory, at 500 eV and Γ. They were interpolated to 4×4×4 wavevectors, with the long-ranged forces of the Born charges. A mode's diffusivity sums its couplings to the others by the heat flux, and we gave that sum's delta function a Gaussian's standard deviation of 0.98 meV, which is four spacings of the lower half of the modes. The modes have Bose–Einstein statistics, and the structure is frozen at every temperature. Anharmonicity, the long free paths of sound waves, any electrons' heat and a film's interfaces are left out.", "known_error": "It usually reads low, and it failed its check on films. For about 55 bulk oxide glasses at room temperature, it gave a median 0.8 of the measured value, and 0.65 to 1.1 for eight in ten. About a quarter of those were measured as diffusivities, which we multiplied by our own heat capacities. For 19 oxide and nitride films the median was 0.8 too, but that range was 0.5 to 1.6, and it predicted the changes between one laboratory's films no better than assuming none. In–Zn and In–Ga–Zn oxides read 0.45 to 0.75, and no oxide of Hf or Zr could be checked. Other temperatures are nearly unchecked, and the cold values can be much lower still, as Si₃N₄'s was at 100 K.", "at_300_k_w_per_m_k": 0.793, "along_x_y_and_z_at_300_k_w_per_m_k": [0.758, 0.816, 0.805], "by_temperature_w_per_m_k": {"100 K": 0.419, "150 K": 0.567, "200 K": 0.671, "250 K": 0.743, "300 K": 0.793, "400 K": 0.853, "500 K": 0.886, "600 K": 0.905}}, "dielectric_response": {"method": "Perturbation theory in r²SCAN+rVV10 by our DFT code, on a shifted 2×2×2 mesh, with the ions' part from the harmonic modes at Γ. One soft mode can dominate that part in a cell.", "known_error": "These weren't themselves checked against measurements. In 356 oxide cells both constants were a median 2% above those of a method in VASP, whose static constant erred by about 25% against measured oxides. That one was 1.6 to 1.8 times too high for five of nine films with much La or Zr, and only 0.4 to 0.6 of the four highest measured constants, those of Nb₂O₅, SrTa₂O₆, LaLuO₃ and a bismuth borate.", "electronic_dielectric_constant": 4.05, "static_dielectric_constant": 18.7, "mean_born_charges_e": {"Al": 2.9, "Hf": 4.75, "La": 4.11, "O": -2.46, "Y": 3.83}}, "notes_on_the_results": {"remarks": ["1 of the 6 melts showed Bragg peaks at first, and ended amorphous only when cooled again, faster."]}, "run_times": ["r²SCAN+rVV10 relaxation, perturbation theory with a field and Allen–Feldman sums in our DFT code (103 atoms): 883 s on 16 vCPUs (AMD EPYC)."]}